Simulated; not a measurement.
{"formula": "RbLiScF5", "space_group": "C2/c", "property": "band gap", "method": {"name": "HSE06, without phonons or spin–orbit coupling, but for the values that name the coupling", "program": "dft"}, "notes": ["Coordinates of k are in the reciprocal axes of the conventional cell."], "structure": {"cell": {"a": 7.265, "b": 9.738, "c": 7.812, "beta": 113.94}, "sites": [["Rb", "4e", 0, 0.3359, 0.25], ["Li", "4e", 0, 0.6908, 0.25], ["Sc", "4a", 0, 0, 0], ["F", "4e", 0, 0.0562, 0.25], ["F", "8f", 0.0855, 0.1911, 0.6007], ["F", "8f", 0.2135, 0.431, 0.9026]], "relaxed_in": "r²SCAN", "starting_structure": "a calculated one from the Alexandria database"}, "values": {"band_gap_eV": 9.1, "gap_type": "direct", "valence_top_at": "Γ", "conduction_bottom_at": "Γ", "least_direct_gap_eV": 9.1, "band_gap_with_spin_orbit_eV": 9.1}, "ground_state": {"method": "r²SCAN", "program": "dft", "energy_above_hull_meV_per_atom": 28, "band_gap_eV": 7.29, "magnetic_order": "none"}, "notes_on_the_results": {"notes": ["The valence bands are as high at the zone-boundary point k = (0, 1, 0), to within 0.01 eV.", "Spin–orbit coupling doesn't change the gap in r²SCAN on this structure, and so is taken not to change HSE06's."], "on_the_method": {"known_error": "In our tests on 19 halides to which it gave over 6 eV, HSE06 was 2 eV narrower than the measured gap on average."}}, "run_times": {"this_property": ["HSE06 single point with band energies (16 atoms, 3×3×3 k-mesh, bands at 10 k-points): 26 s on 16 vCPUs (Intel Xeon).", "r²SCAN+SOC single point with band energies (16 atoms, 45 k-points, with a search for the band edges over many further k-points): 10 s on 16 vCPUs (AMD EPYC).", "Together these used 9.6 vCPU-minutes.", "Of these, the runs added for a study of the band edges with spin–orbit coupling (methods run: r²SCAN+SOC) used 2.7 vCPU-minutes.", "A calculation may also rest on runs that weren't added for it."]}}